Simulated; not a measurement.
{"formula": "Ga2O3", "space_group": "C2/m", "property": "the electronic and static permittivities, Born charges and optical vibrations at Γ", "method": {"name": "the dielectric response, starting from the crystal as relaxed in HSE06+D3", "program": "our DFT code", "run_in": "HSE06+D3", "as_run": ["Our DFT code calculated the response to a field and the vibrations at Γ by perturbation theory in HSE06+D3, for the relaxed crystal. The force constants come from a coarser k-mesh than usual, and are corrected by the change that r²SCAN shows between the two."], "by_quantity": ["birefringence: HSE06+D3, of the electrons alone, at long wavelengths; in size", "refractive index: HSE06+D3, of the electrons alone, at long wavelengths"], "in_general": "Perturbation theory gives the electronic permittivity and, except in most magnets, the Born charges. Where it can't take the ground state's functional, another stands in. Harmonic vibrations give the ions' part. Against measurements, r²SCAN's electronic permittivity was typically 5% off (HSE06's 2%), at worst 31% high or 66% low, and the top frequency 3%. Across 120 crystals, r²SCAN's static permittivity was typically 4% off below 20, and 21% above. Our DFT code gives the electrons' response and force constants. A repeat uses VASP. Our own scripts take slopes where runs give only forces or Berry phases, impose symmetry and sum rules, find the modes, and apply Gonze and Lee's formulas."}, "notes": ["Our DFT code calculated the response to a field and the vibrations at Γ by perturbation theory in HSE06+D3, for the relaxed crystal. The force constants come from a coarser k-mesh than usual, and are corrected by the change that r²SCAN shows between the two."], "structure": {"cell": {"a": 12.171, "b": 3.024, "c": 5.779, "beta": 103.82}, "sites": [["Ga", "4i", 0.0908, 0, 0.2951], ["Ga", "4i", 0.3411, 0, 0.1856], ["O", "4i", 0.1652, 0, 0.6092], ["O", "4i", 0.173, 0, 0.0628], ["O", "4i", 0.4963, 0, 0.7556]], "relaxed_in": "HSE06+D3", "starting_structure": "a measured one from the Crystallography Open Database"}, "values": {"electronic_permittivity": 3.57, "static_permittivity": 10.6, "refractive_index": 1.889, "birefringence": 0.036, "lowest_optical_vibration_at_Γ_in_cm⁻¹": 112, "highest_vibration_at_Γ_without_the_longitudinal_shift_in_cm⁻¹": 785, "highest_vibration_at_Γ_with_the_longitudinal_shift_in_cm⁻¹": 815}, "notes_on_the_results": {"notes": ["Electronic permittivity ε∞, with the ions held: 3.63 along b, and from 3.49 to 3.58 in the plane of a and c, with a mean of 3.57. Well below the gap and above the vibrations, the mean gives a refractive index of 1.889, and the birefringence is 0.036.", "Born charges in e, as means over directions: Ga1 +2.90 (principal values +2.65, +2.90 and +3.16), Ga2 +3.28, O1 −2.03 (principal values −2.48, −2.12 and −1.49), O2 −2.17 (principal values −2.48, −2.06 and −1.98), O3 −1.98 (principal values −2.32, −2.25 and −1.38).", "Static permittivity, with the ions free and the cell held: 10.0 along b, and from 9.63 to 12.1 in the plane of a and c, with a mean of 10.6. Of the 7.01 that the ions add to the mean, 1.90 comes from the vibration at 211 cm⁻¹ (kinetic energy 84% O and 16% Ga), 1.10 from that at 305 cm⁻¹ (92% O) and 1.04 from that at 441 cm⁻¹ (86% O and 14% Ga). The polar vibrations' mean frequency, weighted by what each adds and taken over inverse squares, is 295 cm⁻¹.", "Optical vibrations at Γ, without the longitudinal shift, run from 112 to 785 cm⁻¹, and number 27. The lowest one's kinetic energy is 90% Ga, and the highest one's 98% O. With the field that a long polar wave brings, the highest frequency in any direction is 815 cm⁻¹, and that vibration's kinetic energy is 86% O and 14% Ga."]}, "run_times": {"this_calculation": ["Our DFT code, HSE06+D3 DFPT Γ-point phonons with their ground state (10 atoms, 36 k-points): 10 min on 16 vCPUs (AMD EPYC).", "Our DFT code, r²SCAN DFPT Γ-point phonons with their ground state, 2 runs (10 atoms): 88 s (36 k-points) and 3.1 min (96 k-points) on 16 vCPUs.", "Our DFT code, HSE06 single point (10 atoms, 24 k-points): 33 s on 16 vCPUs (Intel Xeon).", "Our DFT code, HSE06 DFPT permittivity and Born charges with their ground state, 2 runs (10 atoms): 4.3 min (24 k-points) and 17 min (96 k-points) on 16 vCPUs.", "Together these used 9.6 vCPU-hours."]}}